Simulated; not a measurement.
{"formula": "WMo2Te4Se2", "space_group": "P3m1", "property": "Bader charges", "method": {"name": "r²SCAN+rVV10, with Bader's analysis of the density", "program": "our DFT code", "known_error": "In our tests on over 100 crystals, our DFT code's and VASP's mean charges of an element differed by 0.01 e in the median, and by about 0.3 e at most, in perchlorates, where our DFT code's match a calculation with all the electrons."}, "notes": ["Sites are numbered by element in the order of the structure's list, and are given only where an element's atoms differ by 0.05 e or more.", "A Bader charge is not an oxidation state: in a salt it's usually smaller, and in an alloy it also counts how the atoms share the space.", "Our own script averages the atoms' charges, and gives any maximum of the density on a bond between two like atoms of a non-metal or metalloid to those atoms.", "The values leave out spin–orbit coupling.", "The remaining notes are on the crystal's structure and ground state.", "With spin–orbit coupling a gap in r²SCAN+rVV10 is usually too narrow, so it needn't be nearer the real one than the gap without."], "caution": "The crystal's structure or ground state is in some doubt; see the notes after the results.", "structure": {"cell": {"a": 3.457, "c": 21.42}, "sites": [["W", "1a", 0, 0, 0], ["Mo", "1b", "1/3", "2/3", 0.3167], ["Mo", "1b", "1/3", "2/3", 0.6646], ["Te", "1a", 0, 0, 0.5794], ["Te", "1a", 0, 0, 0.7499], ["Te", "1b", "1/3", "2/3", 0.0855], ["Te", "1b", "1/3", "2/3", 0.9144], ["Se", "1a", 0, 0, 0.2415], ["Se", "1a", 0, 0, 0.3919]], "relaxed_in": "r²SCAN+rVV10", "starting_structure": "a calculated one from the Alexandria database"}, "values": {"mean_charges_e": {"W": 0.7, "Mo": 0.88, "Te": -0.33, "Se": -0.57}, "charges_of_unlike_sites_e": {"Mo1": 1.11, "Mo2": 0.65}, "mean_basin_volumes_Å3": {"W": 16.4, "Mo": 15.2, "Te": 30.0, "Se": 27.4}}, "ground_state": {"method": "r²SCAN+rVV10", "program": "our DFT code", "energy_above_hull_meV_per_atom": 65, "magnetic_order": "none"}, "notes_on_the_results": {"notes": ["The remaining notes are on the crystal's structure and ground state.", "Another structure of this formula, one from the Materials Project in space group P3m1 too but with its atoms arranged differently, lies 24 meV per atom below the crystal.", "In r²SCAN+rVV10, a gap as narrow as this crystal's is often half the real one, or less."]}, "run_times": {"this_property": ["Our DFT code, r²SCAN+rVV10 single point with Bader charges (9 atoms, 225 k-points): 53 s on 4 vCPUs (Intel Xeon)."]}}